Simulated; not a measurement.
{"formula": "Ti2AgAl3", "space_group": "R-3m", "property": "optical response and colour of a metal", "method": {"name": "r²SCAN", "program": "dft", "known_error": "In our tests on 21 metals, its reflectance near 633 nm missed the measured one by 4 percentage points in the median, but by 19 to 28 in copper, TiN and AuAl₂, and in an earlier test by 38 in VN."}, "notes": ["The spectrum is that of independent particles, without local fields or spin–orbit coupling. The free electrons' damping isn't calculated, but taken as 0.1 eV. The transitions between bands are smeared by 0.1 eV, and their lifetimes, which would smooth peaks and dips, are left out.", "A reflectance is a flat surface's at normal incidence, and the colour is that of its mirror reflection in daylight. They and ε are means over polarisations. The film is free-standing and has that mean ε, and the sunlight is AM1.5G. The sphere is far smaller than the wavelength, and a value for a range is a mean over photon energy.", "These are the figures of the magnetic order that is given, and can change much with that order. The plasma energy and colour can be far off if the moments are false.", "The lowest plasmon is taken as the first energy at which ε₁ rises through zero with an ε₂ under 2, or under 5 if that zero is sharp. The strongest peak of energy loss can lie far higher. Over 8 eV ε₁ often grazes zero, so the plasmon can be many eV wide, and another zero could have counted. Its energy hasn't been tested against measurement.", "The remaining notes are on the crystal's structure and ground state.", "r²SCAN can give a metal moments that are too large, or that the real one lacks, and can choose the wrong order."], "values": {"unscreened_plasma_energy_of_free_electrons_eV": 3.28, "least_unscreened_plasma_energy_over_polarisations_eV": 3.12, "polarisation_of_plasmon_and_onset": "along c", "lowest_plasmon_eV": 16.84, "interband_onset_eV": null, "reflectance_percent": {"450 nm": 45, "550 nm": 51, "633 nm": 55, "650 nm": 55}, "permittivity_at_633_nm": {"ε1": -1.5, "ε2": 19}, "interband_ε2": {"0.5 eV": 66, "0.75 eV": 42, "1 eV": 32, "1.25 eV": 27, "1.5 eV": 24, "2 eV": 18, "3 eV": 11, "5 eV": 17}, "plasmonic_quality_−ε1/ε2_at_633_nm": 0.08, "colour_CIELAB": {"L*": 77, "a*": 0, "b*": 6, "C*": 6}, "sunlight_absorbed_by_an_opaque_piece_percent": 45, "daylight_through_a_10_nm_film_percent": 27, "width_of_hyperbolic_range_eV": 0.0, "absorption_of_a_small_sphere_in_water_um2_per_um3": {"400 to 700 nm": 18, "700 to 1350 nm": 5.4}, "mean_interband_ε2_from_800_to_2500_nm": 35}, "structure": {"cell": {"a": 5.231, "c": 12.339}, "sites": [["Ti", "6c", 0, 0, 0.3807], ["Ag", "3a", 0, 0, 0], ["Al", "9d", 0.5, 0, 0.5]], "relaxed_in": "r²SCAN", "starting_structure": "a guess, made by putting other elements into a known structure and scaling its cell"}, "ground_state": {"method": "r²SCAN", "program": "dft", "energy_above_hull_meV_per_atom": 63, "magnetic_order": "ferromagnetic"}, "notes_on_the_results": {"notes": ["The free electrons' plasma energy is 3.28 eV (3.1 across c and 3.6 along c). The plasmon is given for light polarised along c, where the crystal conducts best. That polarisation's ε₁ first rises through zero at 0.83 eV, but with an ε₂ of 34 that is too damped to count as a plasmon. The lowest zero that is sharp, or has little loss, is the plasmon at 16.84 eV.", "Up to 8 eV, the mean ε₂ of the transitions between bands has a local peak of 17 at 4.9 eV. For light polarised along c, the ε₂ of the transitions between bands is already over 1 at 0.3 eV, the lowest energy that is looked at, so no onset is given. A clear window, in which it stays under 1 just above the plasmon, is looked for only where the plasmon lies under 5 eV.", "Between 0.5 and 5 eV, a small sphere of it in water absorbs with its most prominent peak at 3.24 eV, where its cross-section for each volume is 29 μm² per μm³ and ε is 1.3 + 8.7i for the polarisation that absorbs most. The sphere's plasmon needs ε₁ near −3.5 and a small ε₂.", "From 0.83 eV to 1.41 eV, ε₁ is negative for one polarisation and positive for another, and that is the widest of several such stretches. But to count as hyperbolic it has to be larger in size than ε₂ in both, and no such range is 0.05 eV wide. Within that stretch it comes nearest at 1.00 eV, where ε is −5.7 + 32i across c and 5.2 + 34i along c."]}, "run_times": {"this_property": ["r²SCAN single point with independent-particle optics (6 atoms, 1,024 k-points, 67 bands, k·p interpolation between the k-points, spin-polarised): 1.8 min on 4 vCPUs (AMD EPYC)."]}}